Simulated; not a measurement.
{"formula": "Mg2HfTiN4", "space_group": "P2/m", "property": "band gap under pressure", "method": {"name": "r²SCAN, from cells of slightly less and more volume with the shape and atoms relaxed, at 0 K", "program": "dft", "known_error": "In our tests of r²SCAN on nine mostly stiff crystals without moments, the gap's dE/d ln V was on average 1.0 eV from the measured one and its dE/dP 7 meV per GPa, though a soft crystal's error per GPa can be many times that."}, "notes": ["The slopes leave out spin–orbit coupling, which can change them."], "values": {"gap_slope_with_pressure_meV_per_GPa": -5.2, "gap_slope_with_log_volume_eV": 1.06, "least_direct_gap_slope_with_log_volume_eV": 1.06, "hydrostatic_bulk_modulus_GPa": 204}, "structure": {"cell": {"a": 5.363, "b": 3.103, "c": 5.36, "beta": 109.45}, "sites": [["Mg", "1a", 0, 0, 0], ["Mg", "1e", 0.5, 0.5, 0], ["Hf", "1f", 0, 0.5, 0.5], ["Ti", "1g", 0.5, 0, 0.5], ["N", "2m", 0.2532, 0, 0.7356], ["N", "2n", 0.2639, 0.5, 0.2685]], "relaxed_in": "r²SCAN", "starting_structure": "a calculated one from the Alexandria database"}, "ground_state": {"method": "r²SCAN", "program": "dft", "energy_above_hull_meV_per_atom": 30, "band_gap_eV": 0.9, "band_gap_with_spin_orbit_eV": 0.88, "magnetic_order": "none"}, "notes_on_the_results": {"notes": ["With 2% less and more volume (steps of 0.02 in ln V), and the shape and atoms relaxed, the pressure changes by +4.26 and −3.92 GPa, which is a bulk modulus of 204 GPa. Each 1% of volume changes a by 0.30%, b by 0.31% and c by 0.38%, and the angles too.", "The r²SCAN gap changes by −22 meV when squeezed and by +20 meV when stretched, so dE/d ln V is 1.06 eV and dE/dP is −5.2 meV per GPa.", "The gap stays direct, so the least direct gap has nearly the same slope.", "The remaining notes are on the crystal's structure and ground state.", "At its size, the gap in r²SCAN is typically 20 to 40% too narrow, by our tests, and can be under half the real one."]}, "run_times": {"this_property": ["r²SCAN relaxation in a fixed cell, 7 runs (8 atoms, 420 k-points): from 8 s to 12 s (both of those: 3 steps) on 16 vCPUs (AMD EPYC), summing to 66 s.", "r²SCAN single point with band energies, 3 runs (8 atoms, 250 k-points): from 12 s to 14 s (both of those: bands at 108 k-points) on 4 vCPUs (AMD EPYC), summing to 39 s.", "Together these used 20 vCPU-minutes."]}}